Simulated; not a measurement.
{"material": "ZrAl₃ on InAlAs₂(001)", "family": "metallic compounds on III–V and II–VI semiconductors", "design": {"semiconductor": "InAlAs2", "face": "(001)", "contact": "ZrAl3"}, "name": "ZrAl₃ on InAlAs₂(001)", "semiconductor": "InAlAs2", "semiconductor_face": "(001)", "contact": "ZrAl3", "contact_structure": "relaxed from COD 2100751", "contact_space_group": "I4/mmm", "spin": "none, so any magnetic order is left out", "terminating_element": null, "segregated_element": null, "method": "Periodic cells of alternating semiconductor and contact, each with two interfaces and its own orientation of the contact, which takes the strain. The learned potential PET-MAD chose each cell's endings and arrangement. Our DFT code then relaxed all but the semiconductor's middle in r²SCAN (PAW, 480 eV). A barrier joins r²SCAN's Fermi level to the bulk's HSE06 band edges through the electrostatic potential in that middle, with spin–orbit coupling in the valence edge. It and the interface energy are means of the cell's two interfaces. The interface energy is against the bulk semiconductor and the strained contact, whose strain energy is the learned potential's, at the chemical potentials given, which are in the middle of any range that is left free, and against the pure element for any added atoms. That with no reservoir has each cell at the potentials that favour it least, of those that the two crystals allow with the difference between the two mixed elements held as given. A relaxation has settled once its forces are under 0.12 eV/Å and the next step promises under 0.03 eV, or once they are under 0.35 eV/Å and two steps have gained under 0.03 eV.", "check_against_measurements": {"summary": "This method failed its comparison with measurements on such contacts. Against 47 published barriers of cleanly laid contacts on III–V crystals, nearly all pure metals and two on an antimony-covered face, it was 0.30 eV off (root mean square), and 0.19 eV too low on average. The difference between two contacts on one crystal was 0.22 eV off, which is worse than the 0.17 eV of predicting none, though the difference between two semiconductors under one metal did beat that. These compounds, the ordered alloys and interface energies are unchecked. So these values are this method's, and aren't known to be a real contact's.", "properties": {}}, "notes": ["arsenic's chemical potential is against its layers as r²SCAN relaxed them, which lie much further apart than in grey arsenic", "every interface is clean and at 0 K; the search lets the outer 3 to 4 Å of each crystal mix, which for a reactive metal can take up most or all of the contact, as that may be only 11 Å thick", "the search is short and can miss the lowest arrangement, and the barriers have no image lowering or band bending", "the k-mesh is shifted to leave out the zone's centre, so states at a band's very edge aren't sampled; a negative barrier means that the Fermi level lies in the band, and its size is rough", "VASP supplied the band edges' small steps from the k-mesh to the true extrema, and the spin–orbit shift", "the two mixed elements' chemical potentials differ as the energies of formation of InAs and AlAs do, or as nearly as the contact allows", "InAlAs₂ is an ordered crystal, which stands for the alloy with equal parts"], "caution": "Some of these results are doubtful; see the notes after them.", "electron_barrier_eV": 0.22, "hole_barrier_eV": 1.14, "hse06_band_gap_eV": 1.36, "interface_energy_J_per_m2": 0.51, "interface_energy_with_no_reservoir_J_per_m2": 0.76, "values_are": "means over the cells", "cells_without_a_result": 0, "barrier_standard_error_eV": 0.17, "barrier_standard_error_is": "from these cells' scatter", "chemical_potentials_against_the_elements_eV": {"In": -0.11, "Al": -0.59, "As": -0.63, "Zr": -0.34}, "cells": [{"contact_face": "(001)", "contact_strains_percent": [3.9, 3.9], "area_angstrom2": 69.1, "formula": "Al53As36In19Zr18", "electron_barrier_eV": 0.39, "hole_barrier_eV": 0.97, "interface_energy_J_per_m2": 0.36, "rough_electron_barriers_at_the_semiconductors_upper_and_lower_faces_from_the_field_in_its_middle_eV": [0.68, 0.1], "k_mesh": [4, 4, 1], "largest_force_eV_per_angstrom": 0.113, "relaxation_settled": true, "thickest_mixed_layer_angstrom": 2.1, "contact_atoms": 55, "contact_atoms_over_3.6_angstrom_from_the_semiconductors": 33, "structure_from_the_learned_potential": {"lattice_angstrom": [[8.311, 0.0, 0.0], [0.0, 8.311, 0.0], [-4.154, 2.056, 41.055]], "species": ["Al", "Al", "Al", "Al", "Al", "Al", "Al", "Al", "Al", "Al", "Zr", "Zr", "Zr", "Zr", "Al", "Al", "As", "As", "As", "As", "Zr", "In", "In", "In", "In", "As", "As", "As", "As", "Al", "Al", "Al", "Al", "As", "As", "As", "As", "In", "In", "In", "In", "As", "As", "As", "As", "Al", "Al", "Al", "Al", "As", "As", "As", "As", "In", "In", "In", "In", "As", "As", "As", "As", "Al", "Al", "Al", "Al", "As", "As", "As", "As", "In", "In", "In", "In", "As", "As", "As", "As", "Al", "Al", "Al", "Al", "As", "As", "As", "As", "Zr", "In", "In", "In", "Zr", "Zr", "Zr", "Zr", "Al", "Al", "Al", "Al", "Al", "Al", "Al", "Al", "Al", "Zr", "Zr", "Zr", "Zr", "Al", "Al", "Al", "Al", "Al", "Al", "Al", "Al", "Al", "Al", "Al", "Al", "Al", "Al", "Al", "Al", "Zr", "Zr", "Zr", "Zr"], "cartesian_positions_angstrom": [[4.155, 2.084, -16.081], [2.069, 4.152, -16.041], [2.069, 0.013, -16.041], [6.242, 4.152, -16.041], [6.242, 0.014, -16.04], [4.154, 6.238, -16.028], [8.31, 2.084, -16.02], [8.307, 6.238, -16.017], [6.236, 2.082, -14.064], [2.081, 2.083, -14.065], [4.157, 4.168, -14.056], [4.157, 8.307, -14.056], [8.316, 8.293, -13.984], [8.315, 4.181, -13.981], [2.095, 6.239, -13.971], [6.222, 6.24, -13.969], [6.245, 8.325, -12.03], [2.072, 8.329, -12.025], [6.245, 4.149, -12.026], [2.073, 4.147, -12.024], [4.162, 2.083, -11.792], [2.113, 6.238, -10.3], [6.214, 6.238, -10.299], [1.843, 2.082, -10.138], [6.481, 2.08, -10.139], [4.16, 2.082, -8.727], [0.008, 6.24, -8.696], [4.163, 6.238, -8.666], [0.006, 2.086, -8.397], [0.004, -0.101, -7.198], [0.005, 4.271, -7.196], [4.159, 8.314, -7.318], [4.16, 4.164, -7.318], [6.213, -0.004, -5.917], [6.213, 4.16, -5.917], [2.106, -0.004, -5.916], [2.107, 4.161, -5.916], [6.233, 6.233, -4.298], [6.233, 2.078, -4.298], [2.078, 6.233, -4.298], [2.078, 2.078, -4.298], [0.0, 6.233, -2.695], [0.0, 2.078, -2.695], [4.156, 6.233, -2.695], [4.156, 2.078, -2.695], [0.0, 0.0, -1.348], [0.0, 4.156, -1.348], [4.156, 8.311, -1.348], [4.156, 4.156, -1.348], [6.233, 0.0, 0.0], [6.233, 4.156, 0.0], [2.078, 0.0, 0.0], [2.078, 4.156, 0.0], [6.233, 6.233, 1.603], [6.233, 2.078, 1.603], [2.078, 6.233, 1.603], [2.078, 2.078, 1.603], [0.0, 6.233, 3.206], [0.0, 2.078, 3.206], [4.156, 6.233, 3.206], [4.156, 2.078, 3.206], [0.0, 0.0, 4.554], [0.0, 4.156, 4.554], [4.156, 8.311, 4.554], [4.156, 4.156, 4.554], [6.226, -0.025, 5.909], [6.226, 4.17, 5.909], [2.085, -0.025, 5.909], [2.085, 4.169, 5.91], [6.106, 2.073, 7.467], [2.194, 2.071, 7.468], [6.222, 6.228, 7.551], [2.08, 6.228, 7.551], [8.306, 2.06, 8.891], [4.152, 6.222, 9.145], [-0.003, 6.218, 9.182], [4.152, 2.065, 9.224], [8.307, 3.938, 10.392], [0.002, 0.182, 10.396], [4.151, 4.196, 10.555], [4.157, 8.244, 10.559], [6.31, 4.216, 11.847], [1.994, 8.219, 11.851], [1.992, 4.213, 11.848], [6.317, 8.222, 11.852], [0.002, 6.21, 12.163], [-0.001, 2.062, 14.204], [4.155, 2.061, 14.258], [4.154, 6.218, 14.299], [6.317, 4.217, 14.53], [1.992, 4.216, 14.532], [1.992, 8.219, 14.534], [6.318, 8.219, 14.534], [-0.001, 6.218, 14.901], [6.217, 2.062, 16.556], [2.09, 2.061, 16.556], [4.154, 4.119, 16.565], [4.154, 0.002, 16.567], [-0.001, 4.112, 16.649], [-0.002, 0.012, 16.651], [2.102, 6.216, 16.652], [6.206, 6.216, 16.652], [6.22, 4.121, 18.581], [6.22, 8.312, 18.582], [2.096, 4.121, 18.582], [2.096, 8.312, 18.582], [0.003, 2.062, 18.762], [0.002, 6.217, 18.753], [4.158, 2.062, 18.715], [4.158, 6.217, 18.757], [0.001, 4.14, 20.808], [0.001, 8.299, 20.805], [4.157, 4.136, 20.814], [4.156, 8.303, 20.811], [6.224, 2.063, 20.813], [6.23, 6.216, 20.81], [2.086, 2.063, 20.813], [2.082, 6.216, 20.81], [6.237, 4.142, 22.866], [6.228, 8.297, 22.854], [2.076, 4.142, 22.866], [2.084, 8.297, 22.855], [0.001, 2.051, 23.04], [0.001, 6.23, 23.038], [4.156, 2.064, 23.061], [4.156, 6.217, 23.059]]}, "structure_relaxed_in_r2scan": {"lattice_angstrom": [[8.311, 0.0, 0.0], [0.0, 8.311, 0.0], [-4.154, 2.055, 41.071]], "species": ["Al", "Al", "Al", "Al", "Al", "Al", "Al", "Al", "Al", "Al", "Zr", "Zr", "Zr", "Zr", "Al", "Al", "As", "As", "As", "As", "Zr", "In", "In", "In", "In", "As", "As", "As", "As", "Al", "Al", "Al", "Al", "As", "As", "As", "As", "In", "In", "In", "In", "As", "As", "As", "As", "Al", "Al", "Al", "Al", "As", "As", "As", "As", "In", "In", "In", "In", "As", "As", "As", "As", "Al", "Al", "Al", "Al", "As", "As", "As", "As", "In", "In", "In", "In", "As", "As", "As", "As", "Al", "Al", "Al", "Al", "As", "As", "As", "As", "Zr", "In", "In", "In", "Zr", "Zr", "Zr", "Zr", "Al", "Al", "Al", "Al", "Al", "Al", "Al", "Al", "Al", "Zr", "Zr", "Zr", "Zr", "Al", "Al", "Al", "Al", "Al", "Al", "Al", "Al", "Al", "Al", "Al", "Al", "Al", "Al", "Al", "Al", "Zr", "Zr", "Zr", "Zr"], "cartesian_positions_angstrom": [[4.156, 2.084, -16.08], [2.071, 4.154, -16.044], [2.072, 0.015, -16.045], [6.24, 4.154, -16.044], [6.24, 0.015, -16.045], [4.155, 6.242, -15.981], [8.311, 2.085, -16.006], [8.312, 6.24, -16.018], [6.25, 2.084, -14.094], [2.062, 2.083, -14.093], [4.156, 4.142, -14.043], [4.157, 8.338, -14.045], [8.311, 8.291, -14.004], [8.312, 4.189, -14.009], [2.085, 6.24, -14.037], [6.228, 6.239, -14.038], [6.229, 8.315, -12.045], [2.084, 8.315, -12.046], [6.23, 4.156, -12.046], [2.083, 4.158, -12.046], [4.156, 2.084, -11.815], [2.101, 6.237, -10.311], [6.217, 6.236, -10.312], [1.832, 2.08, -10.154], [6.48, 2.078, -10.155], [4.157, 2.081, -8.716], [0.003, 6.236, -8.678], [4.158, 6.236, -8.659], [0.0, 2.081, -8.398], [0.002, -0.107, -7.196], [0.002, 4.269, -7.196], [4.158, 8.311, -7.32], [4.158, 4.161, -7.319], [6.211, -0.002, -5.909], [6.211, 4.159, -5.909], [2.104, -0.002, -5.91], [2.104, 4.159, -5.909], [6.233, 6.233, -4.298], [6.233, 2.078, -4.298], [2.078, 6.233, -4.298], [2.078, 2.078, -4.298], [0.0, 6.233, -2.695], [0.0, 2.078, -2.695], [4.156, 6.233, -2.695], [4.156, 2.078, -2.695], [0.0, 0.0, -1.348], [0.0, 4.156, -1.348], [4.156, 8.311, -1.348], [4.156, 4.156, -1.348], [6.233, 0.0, 0.0], [6.233, 4.156, 0.0], [2.078, 0.0, 0.0], [2.078, 4.156, 0.0], [6.233, 6.233, 1.603], [6.233, 2.078, 1.603], [2.078, 6.233, 1.603], [2.078, 2.078, 1.603], [0.0, 6.233, 3.206], [0.0, 2.078, 3.206], [4.156, 6.233, 3.206], [4.156, 2.078, 3.206], [0.0, 0.0, 4.554], [0.0, 4.156, 4.554], [4.156, 8.311, 4.554], [4.156, 4.156, 4.554], [6.226, -0.02, 5.904], [6.226, 4.167, 5.904], [2.084, -0.02, 5.904], [2.084, 4.167, 5.904], [6.125, 2.073, 7.487], [2.183, 2.072, 7.488], [6.219, 6.229, 7.548], [2.09, 6.229, 7.548], [8.31, 2.067, 8.921], [4.155, 6.224, 9.13], [-0.001, 6.225, 9.145], [4.154, 2.067, 9.213], [8.312, 3.988, 10.376], [0.001, 0.148, 10.381], [4.155, 4.196, 10.552], [4.156, 8.248, 10.554], [6.302, 4.227, 11.853], [2.008, 8.218, 11.855], [2.008, 4.224, 11.854], [6.304, 8.219, 11.856], [-0.0, 6.22, 12.219], [0.001, 2.063, 14.192], [4.157, 2.062, 14.259], [4.156, 6.219, 14.341], [6.346, 4.242, 14.529], [1.967, 4.241, 14.529], [1.967, 8.197, 14.532], [6.346, 8.196, 14.532], [0.001, 6.219, 14.897], [6.217, 2.061, 16.517], [2.096, 2.061, 16.518], [4.157, 4.111, 16.529], [4.157, 0.012, 16.53], [0.001, 4.107, 16.638], [0.001, 0.021, 16.64], [2.109, 6.219, 16.651], [6.204, 6.218, 16.651], [6.222, 4.122, 18.601], [6.223, 8.314, 18.602], [2.092, 4.122, 18.601], [2.09, 8.314, 18.602], [0.001, 2.065, 18.725], [0.001, 6.216, 18.722], [4.157, 2.061, 18.651], [4.157, 6.218, 18.729], [0.002, 4.145, 20.827], [0.001, 8.291, 20.839], [4.157, 4.132, 20.812], [4.157, 8.3, 20.807], [6.225, 2.07, 20.817], [6.239, 6.213, 20.826], [2.089, 2.07, 20.817], [2.076, 6.213, 20.826], [6.237, 4.141, 22.878], [6.235, 8.294, 22.862], [2.078, 4.142, 22.879], [2.08, 8.294, 22.863], [0.002, 2.061, 23.069], [0.002, 6.219, 23.076], [4.158, 2.059, 23.09], [4.158, 6.219, 23.09]]}}, {"contact_face": "(001)", "contact_strains_percent": [3.9, 3.9], "area_angstrom2": 86.3, "formula": "Al70As43In20Zr24", "electron_barrier_eV": 0.05, "hole_barrier_eV": 1.31, "interface_energy_J_per_m2": 0.66, "rough_electron_barriers_at_the_semiconductors_upper_and_lower_faces_from_the_field_in_its_middle_eV": [-0.02, 0.12], "k_mesh": [4, 4, 1], "largest_force_eV_per_angstrom": 0.182, "relaxation_settled": true, "thickest_mixed_layer_angstrom": 0.8, "contact_atoms": 74, "contact_atoms_over_3.6_angstrom_from_the_semiconductors": 51, "structure_from_the_learned_potential": {"lattice_angstrom": [[4.156, 8.311, 0.0], [-8.311, 4.156, 0.0], [1.12, -3.77, 39.655]], "species": ["Al", "Al", "Al", "Al", "Al", "Al", "Al", "Al", "Al", "Al", "Al", "Al", "Al", "Zr", "Zr", "Zr", "Al", "Zr", "Zr", "Al", "As", "As", "As", "As", "Zr", "In", "In", "Zr", "In", "In", "In", "As", "As", "As", "As", "As", "Al", "Al", "Al", "Al", "Al", "As", "As", "As", "As", "As", "In", "In", "In", "In", "In", "As", "As", "As", "As", "As", "Al", "Al", "Al", "Al", "Al", "As", "As", "As", "As", "As", "In", "In", "In", "In", "In", "As", "As", "As", "As", "As", "Al", "Al", "Al", "Al", "Al", "As", "As", "As", "As", "As", "In", "In", "In", "In", "In", "As", "As", "As", "As", "As", "Al", "Al", "Al", "Zr", "Zr", "Al", "Al", "As", "As", "As", "As", "Al", "Zr", "Zr", "Zr", "Al", "Al", "Zr", "Zr", "Al", "Al", "Al", "Al", "Al", "Al", "Al", "Al", "Al", "Al", "Al", "Al", "Zr", "Zr", "Zr", "Zr", "Zr", "Al", "Al", "Al", "Al", "Al", "Al", "Al", "Al", "Al", "Al", "Al", "Al", "Al", "Al", "Al", "Al", "Al", "Al", "Al", "Al", "Zr", "Zr", "Zr", "Zr", "Zr"], "cartesian_positions_angstrom": [[-2.824, 4.47, -15.666], [-5.913, 4.856, -15.65], [-5.537, 7.902, -15.662], [-2.444, 7.516, -15.646], [-3.3, 1.652, -15.576], [3.255, 6.555, -15.581], [-0.395, 1.174, -15.563], [0.35, 7.024, -15.56], [-0.028, 4.107, -15.555], [-2.102, 10.338, -15.509], [-4.179, 6.192, -14.164], [-3.4, 11.883, -13.587], [-0.789, 8.798, -13.602], [-4.432, 3.441, -13.571], [2.061, 8.241, -13.588], [-6.936, 6.505, -13.524], [-1.471, 2.823, -13.539], [-3.936, 8.939, -13.564], [-1.418, 5.858, -13.514], [1.407, 5.371, -13.491], [-6.184, 4.277, -11.588], [-2.169, 8.21, -11.59], [-2.531, 4.067, -11.57], [-5.853, 8.19, -11.504], [-4.108, 6.186, -11.462], [2.801, 6.836, -11.092], [-2.84, 1.319, -11.087], [-0.052, 4.188, -10.81], [-2.082, 10.408, -10.001], [-6.44, 6.107, -9.648], [-1.811, 6.395, -9.659], [-0.479, 2.189, -8.715], [0.535, 6.158, -8.691], [-4.338, 10.468, -8.69], [-3.975, 1.994, -8.696], [-4.128, 6.235, -8.406], [-4.108, 4.045, -7.235], [-4.186, 8.425, -7.228], [-0.059, 0.055, -7.31], [0.01, 4.171, -7.241], [0.055, 8.27, -7.302], [-6.251, 4.15, -5.973], [-6.243, 8.305, -5.895], [2.08, 8.313, -5.898], [-2.054, 4.159, -5.898], [-2.052, 8.318, -5.961], [-2.078, 10.389, -4.298], [-6.233, 6.233, -4.298], [2.078, 6.233, -4.298], [-2.078, 2.078, -4.298], [-2.078, 6.233, -4.298], [-4.156, 2.078, -2.695], [-4.156, 6.233, -2.695], [-4.156, 10.389, -2.695], [0.0, 2.078, -2.695], [0.0, 6.233, -2.695], [-4.156, 4.156, -1.348], [-4.156, 8.311, -1.348], [0.0, 0.0, -1.348], [0.0, 4.156, -1.348], [0.0, 8.311, -1.348], [-6.233, 4.156, 0.0], [-6.233, 8.311, 0.0], [2.078, 8.311, 0.0], [-2.078, 4.156, 0.0], [-2.078, 8.311, 0.0], [-2.078, 10.389, 1.603], [-6.233, 6.233, 1.603], [2.078, 6.233, 1.603], [-2.078, 2.078, 1.603], [-2.078, 6.233, 1.603], [-4.156, 2.078, 3.206], [-4.156, 6.233, 3.206], [-4.156, 10.389, 3.206], [0.0, 2.078, 3.206], [0.0, 6.233, 3.206], [-4.156, 4.156, 4.554], [-4.156, 8.311, 4.554], [0.0, 0.0, 4.554], [0.0, 4.156, 4.554], [0.0, 8.311, 4.554], [-6.218, 4.155, 5.946], [-6.214, 8.278, 5.899], [2.06, 8.298, 5.914], [-2.098, 4.124, 5.931], [-2.079, 8.342, 5.939], [2.132, 6.196, 7.443], [-2.154, 6.231, 7.471], [-6.091, 6.251, 7.53], [-2.212, 2.035, 7.522], [-2.091, 10.406, 7.563], [-0.0, 1.997, 8.9], [0.03, 6.094, 9.094], [-0.09, 10.431, 9.234], [-4.23, 10.349, 9.251], [-4.024, 6.523, 9.322], [-0.066, 3.918, 10.33], [-0.019, 0.083, 10.348], [-4.239, 4.296, 10.348], [-1.69, 6.574, 11.136], [1.896, 6.193, 11.116], [-3.871, 8.62, 11.133], [-0.588, 9.378, 11.518], [-6.332, 7.692, 11.648], [-6.324, 4.178, 11.669], [2.1, 8.803, 11.699], [-2.119, 3.971, 11.7], [0.554, 7.586, 13.427], [0.155, 4.786, 13.553], [-4.631, 11.619, 13.644], [-2.294, 8.26, 13.631], [-1.677, 11.088, 13.644], [-5.161, 8.842, 13.628], [-5.633, 5.894, 13.66], [-2.974, 2.258, 13.687], [-2.731, 5.399, 13.738], [-0.15, 1.965, 13.785], [-4.318, 4.073, 15.596], [1.879, 6.178, 15.613], [-0.993, 6.542, 15.636], [-3.446, 9.932, 15.646], [-7.178, 4.484, 15.664], [-0.54, 9.395, 15.656], [-1.434, 3.688, 15.672], [2.341, 8.987, 15.688], [1.497, 3.316, 15.689], [-3.925, 7.035, 15.678], [0.254, 4.923, 17.637], [-2.228, 8.239, 17.61], [3.598, 7.386, 17.626], [-3.073, 2.404, 17.597], [-5.54, 5.741, 17.612], [-2.649, 5.327, 17.804], [-5.146, 8.658, 17.813], [0.68, 7.808, 17.822], [-1.804, 11.14, 17.819], [-0.154, 1.998, 17.81], [-1.416, 3.663, 19.852], [-3.897, 6.995, 19.852], [1.931, 6.151, 19.861], [-0.56, 9.474, 19.857], [-7.215, 4.497, 19.842], [-0.989, 6.574, 19.857], [-3.477, 9.885, 19.855], [2.339, 9.063, 19.854], [-4.304, 4.074, 19.851], [1.519, 3.256, 19.853], [0.269, 4.913, 21.899], [-2.237, 8.226, 21.907], [3.598, 7.398, 21.888], [-3.061, 2.415, 21.95], [-5.565, 5.743, 21.887], [-2.652, 5.352, 22.086], [-5.138, 8.646, 22.124], [0.685, 7.784, 22.089], [-1.839, 11.132, 22.064], [-0.127, 2.01, 22.062]]}, "structure_relaxed_in_r2scan": {"lattice_angstrom": [[4.156, 8.311, 0.0], [-8.311, 4.156, 0.0], [1.123, -3.765, 39.638]], "species": ["Al", "Al", "Al", "Al", "Al", "Al", "Al", "Al", "Al", "Al", "Al", "Al", "Al", "Zr", "Zr", "Zr", "Al", "Zr", "Zr", "Al", "As", "As", "As", "As", "Zr", "In", "In", "Zr", "In", "In", "In", "As", "As", "As", "As", "As", "Al", "Al", "Al", "Al", "Al", "As", "As", "As", "As", "As", "In", "In", "In", "In", "In", "As", "As", "As", "As", "As", "Al", "Al", "Al", "Al", "Al", "As", "As", "As", "As", "As", "In", "In", "In", "In", "In", "As", "As", "As", "As", "As", "Al", "Al", "Al", "Al", "Al", "As", "As", "As", "As", "As", "In", "In", "In", "In", "In", "As", "As", "As", "As", "As", "Al", "Al", "Al", "Zr", "Zr", "Al", "Al", "As", "As", "As", "As", "Al", "Zr", "Zr", "Zr", "Al", "Al", "Zr", "Zr", "Al", "Al", "Al", "Al", "Al", "Al", "Al", "Al", "Al", "Al", "Al", "Al", "Zr", "Zr", "Zr", "Zr", "Zr", "Al", "Al", "Al", "Al", "Al", "Al", "Al", "Al", "Al", "Al", "Al", "Al", "Al", "Al", "Al", "Al", "Al", "Al", "Al", "Al", "Zr", "Zr", "Zr", "Zr", "Zr"], "cartesian_positions_angstrom": [[-2.809, 4.454, -15.628], [-5.931, 4.841, -15.613], [-5.548, 7.938, -15.626], [-2.421, 7.551, -15.609], [-3.31, 1.651, -15.558], [3.277, 6.586, -15.557], [-0.389, 1.192, -15.529], [0.352, 7.038, -15.529], [-0.025, 4.119, -15.524], [-2.097, 10.353, -15.505], [-4.176, 6.198, -14.178], [-3.4, 11.911, -13.606], [-0.793, 8.792, -13.605], [-4.408, 3.448, -13.529], [2.062, 8.265, -13.598], [-6.915, 6.543, -13.466], [-1.45, 2.826, -13.462], [-3.948, 8.942, -13.523], [-1.442, 5.854, -13.464], [1.406, 5.408, -13.471], [-6.197, 4.244, -11.597], [-2.16, 8.239, -11.584], [-2.552, 4.082, -11.512], [-5.824, 8.281, -11.498], [-4.141, 6.201, -11.464], [2.95, 6.901, -11.179], [-3.013, 1.329, -11.198], [-0.037, 4.146, -10.805], [-2.077, 10.403, -9.969], [-6.427, 6.054, -9.653], [-1.836, 6.416, -9.685], [-0.459, 2.171, -8.692], [0.485, 6.134, -8.679], [-4.353, 10.465, -8.68], [-3.954, 1.989, -8.68], [-4.124, 6.231, -8.37], [-4.119, 4.04, -7.228], [-4.186, 8.419, -7.226], [-0.058, 0.052, -7.31], [0.002, 4.151, -7.235], [0.041, 8.248, -7.313], [-6.261, 4.148, -5.946], [-6.242, 8.307, -5.876], [2.071, 8.311, -5.888], [-2.064, 4.157, -5.875], [-2.053, 8.319, -5.938], [-2.078, 10.389, -4.298], [-6.233, 6.233, -4.298], [2.078, 6.233, -4.298], [-2.078, 2.078, -4.298], [-2.078, 6.233, -4.298], [-4.156, 2.078, -2.695], [-4.156, 6.233, -2.695], [-4.156, 10.389, -2.695], [0.0, 2.078, -2.695], [0.0, 6.233, -2.695], [-4.156, 4.156, -1.348], [-4.156, 8.311, -1.348], [0.0, 0.0, -1.348], [0.0, 4.156, -1.348], [0.0, 8.311, -1.348], [-6.233, 4.156, 0.0], [-6.233, 8.311, 0.0], [2.078, 8.311, 0.0], [-2.078, 4.156, 0.0], [-2.078, 8.311, 0.0], [-2.078, 10.389, 1.603], [-6.233, 6.233, 1.603], [2.078, 6.233, 1.603], [-2.078, 2.078, 1.603], [-2.078, 6.233, 1.603], [-4.156, 2.078, 3.206], [-4.156, 6.233, 3.206], [-4.156, 10.389, 3.206], [0.0, 2.078, 3.206], [0.0, 6.233, 3.206], [-4.156, 4.156, 4.554], [-4.156, 8.311, 4.554], [0.0, 0.0, 4.554], [0.0, 4.156, 4.554], [0.0, 8.311, 4.554], [-6.227, 4.162, 5.926], [-6.218, 8.274, 5.88], [2.069, 8.281, 5.899], [-2.095, 4.097, 5.911], [-2.077, 8.332, 5.906], [2.16, 6.179, 7.466], [-2.132, 6.213, 7.448], [-6.115, 6.251, 7.541], [-2.201, 2.008, 7.536], [-2.113, 10.399, 7.55], [-0.015, 1.996, 8.953], [0.029, 6.113, 9.026], [-0.106, 10.417, 9.202], [-4.197, 10.339, 9.264], [-4.028, 6.533, 9.231], [-0.063, 3.977, 10.347], [-0.007, 0.052, 10.427], [-4.198, 4.32, 10.255], [-1.539, 6.631, 11.191], [1.874, 6.229, 11.109], [-3.858, 8.599, 11.162], [-0.584, 9.465, 11.567], [-6.302, 7.72, 11.635], [-6.233, 4.192, 11.615], [2.035, 8.844, 11.669], [-2.15, 4.049, 11.675], [0.534, 7.636, 13.429], [0.234, 4.829, 13.559], [-4.764, 11.625, 13.662], [-2.292, 8.28, 13.634], [-1.716, 11.112, 13.616], [-5.138, 8.848, 13.642], [-5.652, 5.897, 13.644], [-2.957, 2.312, 13.66], [-2.706, 5.451, 13.74], [-0.143, 1.988, 13.846], [-4.318, 4.093, 15.587], [1.879, 6.197, 15.632], [-0.997, 6.563, 15.643], [-3.446, 9.957, 15.638], [-7.191, 4.5, 15.65], [-0.536, 9.45, 15.64], [-1.42, 3.711, 15.663], [2.337, 9.034, 15.698], [1.493, 3.314, 15.692], [-3.924, 7.046, 15.672], [0.268, 4.938, 17.653], [-2.223, 8.267, 17.615], [3.595, 7.408, 17.637], [-3.073, 2.425, 17.617], [-5.53, 5.757, 17.623], [-2.635, 5.348, 17.777], [-5.14, 8.672, 17.812], [0.681, 7.826, 17.827], [-1.806, 11.162, 17.779], [-0.15, 2.016, 17.768], [-1.407, 3.678, 19.86], [-3.879, 6.994, 19.864], [1.932, 6.162, 19.871], [-0.559, 9.507, 19.865], [-7.204, 4.51, 19.85], [-0.985, 6.593, 19.859], [-3.466, 9.9, 19.86], [2.356, 9.088, 19.859], [-4.3, 4.087, 19.862], [1.522, 3.267, 19.864], [0.273, 4.938, 21.937], [-2.224, 8.236, 21.942], [3.617, 7.411, 21.894], [-3.056, 2.432, 21.991], [-5.567, 5.76, 21.898], [-2.655, 5.358, 22.087], [-5.132, 8.66, 22.113], [0.709, 7.817, 22.081], [-1.827, 11.145, 22.072], [-0.132, 2.028, 22.07]]}}], "notes_on_the_results": {"notes": ["at electron barriers under 0.08 eV the Fermi level is inside r²SCAN's own conduction band, whose electrons may hold the barrier up", "in 1 of its 2 cells the two crystals have mixed, so the interface isn't abrupt: the barrier there is that of the mixed layer found, and not of the contact's own crystal and face, and the interface energy includes the heat of that reaction, as far as this thin cell and short search let it go", "the search could add or remove atoms at the chemical potentials given, as if from a reservoir, and the interface energy includes what that gained; had the two crystals been their only source, with pure elements left over or the alloy's proportions shifted, the same cells would give 0.76 J/m², or less if those elements reacted in turn", "along (001) this ordered alloy is a stack of pure planes, and the search tried only three of each face's four endings, so which parent compound's layer meets the contact, and a surplus of up to a plane, may come from that limit or from only a slight preference"]}, "run_times": ["structure search with the learned potential PET-MAD, 3 runs (120 to 157 atoms): 633 to 835 s each on 16 vCPUs (AMD EPYC).", "r²SCAN relaxation in our DFT code, 2 runs (126 to 157 atoms): 128 to 304 s each on 16 vCPUs (AMD EPYC, Intel Xeon).", "r²SCAN single point in our DFT code (126 atoms): 595 s on 16 vCPUs (AMD EPYC).", "r²SCAN single point in our DFT code (157 atoms): 186 s on 16 vCPUs (AMD EPYC)."]}